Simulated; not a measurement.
{"formula": "C16H8F2N2O2", "space_group": "P2_1/c", "property": "electric field gradients and quadrupole couplings", "method": {"name": "r²SCAN+rVV10", "program": "dft", "known_error": "In our tests on 74 crystals, 83 quadrupole couplings of various elements lay typically 10% from the measured ones, and within 25% four times in five, though small ones can be far off."}, "notes": ["The gradients are for atoms at rest. Vzz is the tensor's principal value of largest size. A coupling is the size of eQVzz/h, for the isotope's tabulated quadrupole moment Q (Stone, IAEA, INDC(NDS)-0833, 2021). A site's number counts its element's sites in the structure's order.", "Our tests had no ²H, and no ¹⁴N in a molecule. Where water or a CH₃, NH₃ or NH₄ group turns, a measured coupling is an average, and can be far smaller."], "caution": "Some of these results are doubtful; see the notes after them.", "structure": {"cell": {"a": 7.912, "b": 6.022, "c": 12.109, "beta": 94.18}, "sites": [["C", "4e", 0.0493, 0.0927, 0.0076], ["C", "4e", 0.0996, 0.1975, 0.1158], ["C", "4e", 0.1979, 0.1089, 0.5883], ["C", "4e", 0.2026, 0.1051, 0.4723], ["C", "4e", 0.2767, 0.5561, 0.1542], ["C", "4e", 0.2851, 0.5633, 0.9191], ["C", "4e", 0.3581, 0.7204, 0.0995], ["C", "4e", 0.3638, 0.7275, 0.9848], ["H", "4e", 0.0817, 0.2037, 0.8433], ["H", "4e", 0.2733, 0.5562, 0.2434], ["H", "4e", 0.2883, 0.5654, 0.8299], ["H", "4e", 0.4306, 0.6383, 0.4474], ["O", "4e", 0.0616, 0.1278, 0.2067], ["N", "4e", 0.117, 0.2133, 0.9259], ["F", "4e", 0.4384, 0.6156, 0.66]], "relaxed_in": "r²SCAN+rVV10", "starting_structure": "a measured one from the Crystallography Open Database"}, "values": {"sites": {"C1": {"Vzz_1e21_V_per_m2": -2.01, "asymmetry": 0.31}, "C2": {"Vzz_1e21_V_per_m2": 3.53, "asymmetry": 0.22}, "C3": {"Vzz_1e21_V_per_m2": 1.43, "asymmetry": 0.25}, "C4": {"Vzz_1e21_V_per_m2": -2.87, "asymmetry": 0.42}, "C5": {"Vzz_1e21_V_per_m2": 2.58, "asymmetry": 0.08}, "C6": {"Vzz_1e21_V_per_m2": 2.32, "asymmetry": 0.25}, "C7": {"Vzz_1e21_V_per_m2": 4.41, "asymmetry": 0.82}, "C8": {"Vzz_1e21_V_per_m2": 2.66, "asymmetry": 0.21}, "H1": {"Vzz_1e21_V_per_m2": 3.13, "asymmetry": 0.14, "isotope": "2H", "quadrupole_coupling_size_MHz": 0.217, "highest_NQR_line_MHz": 0.17}, "H2": {"Vzz_1e21_V_per_m2": 2.89, "asymmetry": 0.07, "isotope": "2H", "quadrupole_coupling_size_MHz": 0.2, "highest_NQR_line_MHz": 0.153}, "H3": {"Vzz_1e21_V_per_m2": 2.86, "asymmetry": 0.07, "isotope": "2H", "quadrupole_coupling_size_MHz": 0.198, "highest_NQR_line_MHz": 0.152}, "H4": {"Vzz_1e21_V_per_m2": 2.85, "asymmetry": 0.07, "isotope": "2H", "quadrupole_coupling_size_MHz": 0.197, "highest_NQR_line_MHz": 0.151}, "O": {"Vzz_1e21_V_per_m2": -15.6, "asymmetry": 0.05, "isotope": "17O", "quadrupole_coupling_size_MHz": 9.66, "highest_NQR_line_MHz": 2.9}, "N": {"Vzz_1e21_V_per_m2": -7.11, "asymmetry": 0.39, "Vzz_axis": "at 85° to the line to its nearest atom, an H", "isotope": "14N", "quadrupole_coupling_size_MHz": 3.52, "highest_NQR_line_MHz": 2.98}, "F": {"Vzz_1e21_V_per_m2": 27.4, "asymmetry": 0.12}}}, "ground_state": {"method": "r²SCAN+rVV10", "program": "dft", "energy_above_hull_meV_per_atom": 291, "magnetic_order": "none"}, "notes_on_the_results": {"notes": ["By Löwdin's projections, N's p orbital along the axis of Vzz holds 1.58 electrons, and the two across it 1.23 each on average. These counts move charge from anions to cations, so they compare only between sites with like neighbours, and to about 0.03 electron. In our tests such counts followed large changes of a gradient, but not always those of about 10%.", "Where the asymmetry is near 1, Vzz's sign and axis say little.", "The remaining notes are on the crystal's structure and ground state.", "Its volume ends 6% smaller than in the measured structure from which it began. The calculation leaves out thermal and zero-point expansion.", "In our tests on crystals of molecules, so narrow a gap in r²SCAN+rVV10 was typically 25 to 40% narrower than HSE06's, which may itself be too narrow."]}, "run_times": {"this_property": ["r²SCAN+rVV10 single point with electric field gradients (60 atoms, 72 k-points): 33 s on 16 vCPUs (Intel Xeon).", "r²SCAN+rVV10 single point (60 atoms, 72 k-points): 50 s on 16 vCPUs (Intel Xeon).", "Together these used 22 vCPU-minutes."]}}